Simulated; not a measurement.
{"material": "amorphous SiO₂/largely crystalline HfO₂ with an oxide layer of 75% Ca and 25% Na", "family": "dipole layers between amorphous silica and largely crystalline hafnia", "design": {"dopant": "Ca", "codopant": "Na", "share": 25}, "added_cations_1e14_per_cm2": {"Ca": 5.44, "Na": 1.81}, "method": "Learned potentials made this structure. NEP89 quenched the two films, and PET-MAD relaxed them, and then, with every mass set to 25 u, melted the middle of the stack at 5000 K, held it at 3200 K for 4.5 ps, cooled it to 1400 K in 9 ps and then to 100 K, and relaxed it. r²SCAN at 500 eV (PAW, Γ point, dipole correction) then relaxed it for up to 12 steps, towards 0.12 eV/Å. Atoms tagged 0 stayed where the potentials put them, and those tagged 2 moved as one body. The undoped stacks' and crystalline oxides' values were calculated beforehand in the DFT code, with the same PAW files. A threshold shift is the vacuum step of a blank, which is the same stack with a layer of HfO₂, less this stack's.", "check_against_measurements": "This method missed its check: for six elements, differences between mean shifts were 0.32 V off, where 0.25 was allowed and predicting no change gives 0.44. That supports a large change's direction, and not its size. The other quantities are unchecked. No measured shift was compared for Ca. No measured shift was compared for Na.", "limits": "There is no silicon channel, gate metal or fixed charge, and the layer was put at the interface by hand. The potentials have no explicit long-range electrostatics. PET-MAD's energies favour large dipoles more than r²SCAN's do, so it probably exaggerates differences between layers. The slab's free faces can set its gap. The melt's height is fixed by an assumed volume for each oxide, which the added thickness mostly repeats.", "note": "This is one small glass. Its step scatters from glass to glass by 0.6 to 1.2 V, depending on the layer, so only the mean of many is a prediction. A state's shares are as the DFT code divides it among the atoms, and another division would give other shares.", "zero_of_the_shifts": "The blank only adds HfO₂ to HfO₂, which should shift nothing, yet its vacuum step lies 0.26 ± 0.05 V from that of the stack with no layer, for an unknown cause. So the zero of these shifts is unsure by about that much, and those from the blank were mostly more negative than the measured ones.", "threshold_shift_of_all_cells_V": {"mean": -1.138, "standard_error": 0.086, "cells": 128, "mean_from_the_stack_with_no_layer": -0.874}, "r2SCAN": {"vacuum_step_hafnia_less_silica_eV": -1.306, "slab_gap_eV": 4.006, "highest_filled_state_shares": {"O": 0.94, "Si": 0.05, "Hf": 0.0, "Ca": 0.01, "Na": 0.0}, "lowest_empty_state_shares": {"O": 0.41, "Si": 0.0, "Hf": 0.58, "Ca": 0.01, "Na": 0.0}, "threshold_shift_V": -0.082, "largest_force_left_eV_per_angstrom": 0.096, "dopants": {"Ca": {"effective_coordination_number": 5.37, "oxygen_bond_angstrom": 2.384, "share_of_its_oxygens_on_Si": 0.48, "share_of_its_oxygens_on_Hf": 0.67}, "Na": {"effective_coordination_number": 3.87, "oxygen_bond_angstrom": 2.507, "share_of_its_oxygens_on_Si": 0.91, "share_of_its_oxygens_on_Hf": 0.18}}, "Si_O_Si_bridges": 42, "oxygens_on_one_Si": 12, "O_O_bonds": 0}, "structure_from_the_learned_potentials": {"cell_angstrom": [10.5, 10.5, 28.0], "elements": "O O O Si O O Si Si O O O O O O Si O O Si Si O O O Si O O Si Si Si Si O O O Si Si O O O O O O O O O Si O Si O O O O O O Si Si Si O Si O Si O Si O O Si O Si Si O O O O O O O Hf O O O Hf O O O Hf O O O O Hf Hf Hf O Hf Hf Hf O Hf Hf O Hf O Hf Hf O O O Hf Hf O O O O O Hf O O O Hf O O O Hf Hf O Hf O Hf Hf O O O O O O O O O Hf O O O O O O O O O O Ca Na Na O O Ca Ca O Ca Ca O Ca", "tags": "001010111011001110000110000011110101011110001100110011000111111100001100212122211211121222112121112111212212211112122212222121111112221122221212111111111111111", "positions_angstrom": [[1.993, 1.491, 8.616], [4.124, 2.274, 7.219], [2.07, 8.475, 12.263], [9.264, 4.665, 5.695], [8.713, 8.959, 9.754], [5.684, 2.677, 5.188], [4.68, 9.681, 9.276], [5.547, 5.382, 13.856], [7.888, 0.962, 9.921], [8.797, 4.752, 7.249], [5.477, 7.014, 13.662], [0.896, 5.585, 9.047], [2.145, 7.383, 7.679], [10.11, 0.345, 8.371], [7.826, 5.943, 12.111], [6.01, 0.928, 12.128], [3.105, 3.868, 9.44], [0.971, 0.713, 7.608], [4.201, 2.12, 5.613], [4.209, 0.537, 5.251], [8.827, 8.846, 5.704], [4.326, 2.782, 11.697], [8.629, 10.449, 8.981], [0.707, 1.694, 6.326], [6.186, 9.282, 5.684], [2.077, 8.446, 6.446], [9.853, 7.606, 6.014], [4.667, 9.713, 6.072], [4.453, 1.206, 11.577], [1.804, 6.503, 16.603], [6.46, 4.993, 12.507], [6.698, 4.299, 9.183], [0.854, 7.152, 8.644], [9.79, 3.74, 10.8], [7.365, 2.613, 7.318], [8.068, 5.016, 17.097], [4.688, 10.034, 7.66], [3.52, 8.681, 9.907], [2.753, 6.209, 10.744], [0.971, 8.024, 9.988], [3.272, 0.518, 12.412], [10.065, 7.369, 7.64], [2.804, 2.816, 5.04], [7.881, 3.848, 8.236], [4.546, 0.614, 10.036], [9.54, 1.811, 13.248], [1.689, 9.894, 7.051], [1.978, 3.761, 7.317], [8.923, 4.944, 11.454], [6.142, 9.704, 14.037], [3.549, 8.567, 5.771], [7.71, 10.076, 7.708], [7.015, 10.42, 12.889], [1.964, 4.901, 10.049], [2.926, 2.761, 8.186], [8.186, 3.61, 5.022], [1.425, 3.113, 5.932], [6.024, 8.859, 9.685], [7.364, 8.49, 10.513], [0.514, 1.249, 13.601], [5.29, 8.408, 14.499], [0.927, 4.013, 10.99], [9.46, 2.447, 11.734], [2.398, 7.906, 10.817], [9.304, 6.249, 5.278], [7.235, 2.443, 5.696], [7.643, 9.903, 6.097], [7.726, 0.898, 5.405], [9.136, 3.429, 9.355], [6.474, 1.957, 15.054], [0.268, 4.088, 5.361], [0.856, 7.983, 5.463], [8.376, 4.818, 22.926], [9.382, 8.23, 19.361], [1.832, 3.065, 22.55], [9.098, 2.985, 14.272], [8.374, 1.319, 22.922], [0.361, 10.066, 21.165], [9.747, 8.315, 21.451], [6.682, 6.947, 18.167], [6.018, 8.082, 15.898], [0.359, 3.067, 21.163], [0.626, 8.276, 16.771], [8.446, 6.712, 13.353], [2.774, 1.015, 15.044], [3.084, 10.073, 20.967], [4.294, 8.256, 19.323], [1.833, 10.066, 22.552], [1.833, 6.565, 22.546], [7.084, 6.566, 22.554], [6.424, 4.958, 15.173], [3.072, 3.085, 18.832], [4.499, 8.318, 21.448], [5.604, 8.622, 17.778], [3.127, 8.318, 22.918], [8.838, 10.074, 18.749], [8.476, 6.393, 18.829], [4.286, 6.293, 17.259], [7.08, 3.065, 22.551], [4.224, 1.364, 19.354], [8.34, 3.207, 18.784], [3.057, 4.989, 15.954], [0.684, 1.317, 22.978], [7.102, 4.795, 19.432], [3.127, 4.815, 22.916], [9.747, 1.316, 21.451], [2.331, 9.933, 13.894], [5.936, 8.32, 22.978], [5.609, 3.065, 21.16], [9.597, 7.035, 17.021], [1.961, 1.46, 18.183], [6.638, 2.948, 17.638], [7.689, 3.231, 15.704], [3.086, 6.568, 20.962], [4.028, 4.831, 14.137], [5.612, 6.568, 21.164], [4.494, 1.315, 21.451], [0.686, 4.819, 22.976], [1.877, 8.448, 18.422], [8.335, 10.066, 20.967], [7.082, 10.066, 22.55], [9.745, 4.816, 21.451], [8.377, 8.316, 22.924], [5.866, 4.904, 17.893], [0.686, 8.313, 22.977], [2.915, 6.595, 18.701], [2.954, 10.295, 18.818], [9.28, 1.411, 19.364], [4.155, 9.982, 17.308], [9.315, 2.746, 17.008], [10.168, 10.015, 17.272], [8.334, 6.566, 20.968], [0.361, 6.566, 21.156], [5.935, 4.816, 22.975], [7.03, 9.919, 18.061], [9.686, 4.767, 19.253], [4.498, 4.816, 21.446], [5.933, 1.316, 22.977], [3.08, 3.062, 20.963], [3.126, 1.318, 22.926], [4.374, 4.8, 19.354], [8.331, 3.07, 20.966], [1.951, 4.761, 18.486], [5.613, 10.067, 21.158], [7.44, 9.171, 11.967], [7.305, 6.892, 10.862], [8.419, 0.605, 13.298], [6.923, 2.676, 10.825], [5.159, 5.508, 10.179], [10.05, 8.336, 12.613], [4.083, 3.577, 17.061], [0.866, 9.003, 14.955], [4.767, 1.417, 16.237], [0.668, 1.499, 16.13], [3.752, 8.774, 14.603], [0.079, 4.794, 17.022], [7.875, 6.77, 15.537], [1.602, 3.789, 15.552], [2.548, 2.67, 13.385]]}, "structure_after_r2SCAN": {"cell_angstrom": [10.5, 10.5, 28.0], "elements": "O O O Si O O Si Si O O O O O O Si O O Si Si O O O Si O O Si Si Si Si O O O Si Si O O O O O O O O O Si O Si O O O O O O Si Si Si O Si O Si O Si O O Si O Si Si O O O O O O O Hf O O O Hf O O O Hf O O O O Hf Hf Hf O Hf Hf Hf O Hf Hf O Hf O Hf Hf O O O Hf Hf O O O O O Hf O O O Hf O O O Hf Hf O Hf O Hf Hf O O O O O O O O O Hf O O O O O O O O O O Ca Na Na O O Ca Ca O Ca Ca O Ca", "tags": "001010111011001110000110000011110101011110001100110011000111111100001100212122211211121222112121112111212212211112122212222121111112221122221212111111111111111", "positions_angstrom": [[1.993, 1.491, 8.616], [4.124, 2.274, 7.219], [2.218, 8.402, 12.222], [9.264, 4.665, 5.695], [8.773, 8.965, 9.728], [5.684, 2.677, 5.188], [4.785, 9.592, 9.239], [5.859, 5.296, 13.812], [7.907, 0.954, 9.939], [8.797, 4.752, 7.249], [5.77, 6.924, 13.586], [0.913, 5.584, 9.04], [2.145, 7.383, 7.679], [10.11, 0.345, 8.371], [8.048, 5.874, 12.03], [6.184, 0.927, 12.173], [3.179, 3.876, 9.398], [0.971, 0.713, 7.608], [4.201, 2.12, 5.613], [4.209, 0.537, 5.251], [8.827, 8.846, 5.704], [4.498, 2.71, 11.604], [8.636, 10.456, 8.98], [0.707, 1.694, 6.326], [6.186, 9.282, 5.684], [2.077, 8.446, 6.446], [9.853, 7.606, 6.014], [4.667, 9.713, 6.072], [4.655, 1.13, 11.534], [2.207, 6.344, 16.508], [6.704, 4.904, 12.436], [6.736, 4.307, 9.21], [0.854, 7.152, 8.644], [9.916, 3.605, 10.723], [7.365, 2.613, 7.318], [8.513, 4.857, 16.956], [4.688, 10.034, 7.66], [3.586, 8.641, 9.85], [2.816, 6.18, 10.688], [1.019, 8.012, 9.99], [3.49, 0.416, 12.358], [10.065, 7.369, 7.64], [2.804, 2.816, 5.04], [7.881, 3.848, 8.236], [4.768, 0.502, 10.029], [9.819, 1.6, 13.118], [1.689, 9.894, 7.051], [1.978, 3.761, 7.317], [9.095, 4.797, 11.44], [6.363, 9.676, 14.065], [3.549, 8.567, 5.771], [7.71, 10.076, 7.708], [7.183, 10.356, 12.845], [2.017, 4.889, 9.994], [2.926, 2.761, 8.186], [8.186, 3.61, 5.022], [1.425, 3.113, 5.932], [6.094, 8.67, 9.572], [7.442, 8.397, 10.439], [0.779, 0.991, 13.456], [5.57, 8.304, 14.444], [1.038, 3.926, 10.892], [9.702, 2.274, 11.627], [2.478, 7.866, 10.756], [9.304, 6.249, 5.278], [7.235, 2.443, 5.696], [7.643, 9.903, 6.097], [7.726, 0.898, 5.405], [9.165, 3.371, 9.311], [6.843, 1.872, 14.911], [0.268, 4.088, 5.361], [0.856, 7.983, 5.463], [8.859, 4.637, 22.815], [9.868, 8.045, 19.255], [2.314, 2.884, 22.439], [9.457, 2.778, 14.166], [8.856, 1.138, 22.81], [0.843, 9.885, 21.054], [10.229, 8.134, 21.34], [7.134, 6.777, 18.009], [6.354, 7.932, 15.802], [0.841, 2.886, 21.052], [1.05, 8.094, 16.687], [8.693, 6.661, 13.252], [3.044, 0.863, 14.974], [3.566, 9.892, 20.856], [4.771, 8.074, 19.216], [2.315, 9.885, 22.441], [2.315, 6.384, 22.435], [7.566, 6.384, 22.443], [6.785, 4.851, 15.094], [3.55, 2.888, 18.719], [4.981, 8.137, 21.337], [6.069, 8.477, 17.689], [3.609, 8.137, 22.807], [9.317, 9.897, 18.673], [8.917, 6.224, 18.716], [4.701, 6.096, 17.162], [7.562, 2.884, 22.44], [4.697, 1.179, 19.248], [8.792, 3.027, 18.682], [3.43, 4.791, 15.917], [1.166, 1.136, 22.867], [7.566, 4.638, 19.312], [3.61, 4.634, 22.805], [10.229, 1.135, 21.34], [2.577, 9.79, 13.817], [6.418, 8.139, 22.867], [6.091, 2.884, 21.049], [10.006, 6.886, 16.914], [2.426, 1.276, 18.089], [7.094, 2.8, 17.533], [8.079, 3.097, 15.604], [3.568, 6.386, 20.851], [4.364, 4.721, 14.095], [6.094, 6.387, 21.053], [4.976, 1.134, 21.34], [1.168, 4.638, 22.865], [2.351, 8.277, 18.322], [8.817, 9.885, 20.856], [7.564, 9.885, 22.439], [10.227, 4.635, 21.34], [8.86, 8.135, 22.813], [6.306, 4.736, 17.785], [1.168, 8.132, 22.866], [3.363, 6.428, 18.605], [3.416, 10.118, 18.712], [9.765, 1.242, 19.256], [4.621, 9.82, 17.202], [9.735, 2.58, 16.898], [10.664, 9.861, 17.228], [8.816, 6.385, 20.857], [0.844, 6.384, 21.045], [6.417, 4.635, 22.864], [7.536, 9.725, 17.942], [10.14, 4.598, 19.123], [4.98, 4.635, 21.335], [6.415, 1.134, 22.866], [3.562, 2.881, 20.852], [3.608, 1.137, 22.815], [4.841, 4.602, 19.25], [8.813, 2.889, 20.855], [2.438, 4.567, 18.302], [6.096, 9.886, 21.047], [7.371, 9.07, 11.895], [7.531, 6.802, 10.775], [8.683, 0.395, 13.158], [7.003, 2.721, 10.87], [5.162, 5.455, 10.165], [10.232, 8.402, 12.655], [4.522, 3.36, 16.943], [1.132, 8.823, 14.866], [5.109, 1.209, 15.999], [1.025, 1.313, 16.102], [4.021, 8.637, 14.528], [0.472, 4.635, 16.879], [8.24, 6.656, 15.461], [1.976, 3.61, 15.431], [2.732, 2.529, 13.33]]}, "run_times": ["melt and quench of 2 cells with the learned potential PET-MAD, 64 runs (159 atoms): 2,047 to 5,089 s each on 4 vCPUs (AMD EPYC, Intel Xeon).", "r²SCAN relaxation, 128 runs (159 atoms): 94 to 1,174 s each on 16 vCPUs (AMD EPYC, Intel Xeon).", "HSE06 single point, 4 runs (159 atoms): 416 to 817 s each on 16 vCPUs (AMD EPYC, Intel Xeon)."]}